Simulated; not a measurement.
{"formula": "Hg2MnF8", "space_group": "C2/m", "property": "relaxed structure and formation energy", "method": {"name": "r²SCAN+U (U = 1.7 eV on Mn)", "program": "our DFT code", "known_error": "On oxides and halides with a U in our tests, it missed measured formation enthalpies by 0.03 eV per atom and volumes by 1% on average. Its competing phases and elements may have used any of our builds. Put on one zero, their energies agreed within 0.13 meV per atom in nine of ten, but about one magnetic run in fifty ended in another state."}, "notes": ["A learned potential took the relaxation's first steps, and DFT finished it. No distortion of lower symmetry was looked for, except any that an order of spins or orbitals brings, so the crystal may be unstable against one.", "The values with spin–orbit coupling rest on a further run, with no atom moved and the spins started along c. All the others leave it out. In our tests on six compounds, our DFT code and VASP differed by 0.01 eV per atom on average in the coupling's effect on the formation energy.", "The hull is built from a list of measured and predicted phases of these elements, in the same method. Most of those were relaxed by a learned potential and then loosely by DFT, which in a few left the potential's cell as it was.", "The energies of the metals with a U, and of O₂, F₂ and Cl₂, each have a shift that is fitted to measured formation enthalpies.", "In our tests on fluorides of Cr and Co, the method favoured the metal's higher valence by about 0.2 eV per metal atom, which bears on the energy above the hull.", "A label such as F1 counts that element's sites, in the structure's order.", "The formation energy is relative to solid Hg, Mn's fitted energy and F₂'s fitted energy.", "Our list of phases has no other structure of this formula, so none was compared.", "In our tests on five chlorides and bromides, the gap in r²SCAN with a U was up to 1.5 eV too narrow. We have tested no fluoride, whose gap may be several eV too narrow.", "With spin–orbit coupling a gap in r²SCAN+U is usually too narrow, so it needn't be nearer the real one than the gap without.", "r²SCAN+U can choose the wrong magnetic order, or give one to a crystal that really has none."], "caution": "Some of these results are doubtful; see the notes after them.", "values": {"formation_energy_eV_per_atom": -2.043, "energy_above_hull_meV_per_atom": 6, "band_gap_eV": 2.44, "gap_is_direct": false, "least_direct_gap_eV": 2.49, "density_g_per_cm3": 6.87, "volume_Å3_per_atom": 13.37, "magnetic_order": "ferromagnetic", "kind_of_order_is_decided_in_this_method": false, "net_moment_μB_per_formula_unit": 3.0, "formation_energy_with_spin_orbit_eV_per_atom": -2.031, "band_gap_with_spin_orbit_eV": 2.32, "dimensions_of_bonding": 3, "is_polar": false, "nearest_neighbours_Å": {"Mn–F": 1.79, "Hg–F": 2.24}, "neighbours": {"Hg": "8 F at 2.24 to 2.55 Å [HgF₈ triangular dodecahedron]", "Mn": "6 F (2 at 1.79 and 4 at 1.83 Å) [MnF₆ octahedron]", "F1": "1 Mn at 1.79 Å and 1 Hg at 2.27 Å (Mn–F–Hg 157°)", "F2": "3 Hg (1 at 2.24, 1 at 2.32 and 1 at 2.39 Å)", "F3": "1 Mn at 1.83 Å and 2 Hg at 2.47 and 2.55 Å"}, "shortest_distances_of_other_pairs_Å": {"Hg–Mn": 3.53, "Hg–Hg": 3.64}, "lowest_mixture_of_other_formulas": [{"formula": "HgMnF6", "space_group": "R-3", "share_of_atoms": 0.727, "formation_energy_eV_per_atom": -2.206, "structure_is_by_analogy": true}, {"formula": "HgF2", "space_group": "Fm-3m", "share_of_atoms": 0.273, "formation_energy_eV_per_atom": -1.628, "structure_is_from": "the Materials Project"}], "energy_above_that_mixture_meV_per_atom": 6}, "structure": {"cell": {"a": 9.293, "b": 7.35, "c": 4.551, "beta": 108.92}, "sites": [["Hg", "4i", 0.3384, 0, 0.6428], ["Mn", "2a", 0, 0, 0], ["F", "4i", 0.1182, 0, 0.7569], ["F", "4i", 0.4069, 0, 0.1968], ["F", "8j", 0.1246, 0.1719, 0.2431]], "relaxed_in": "r²SCAN+U (U = 1.7 eV on Mn)", "before_relaxation": {"source": "a calculated one from the Alexandria database", "space_group": "C2/m", "cell": {"a": 9.427, "b": 7.544, "c": 4.658, "beta": 108.97}, "sites": [["Hg", "4i", 0.3387, 0, 0.645], ["Mn", "2a", 0, 0, 0], ["F", "4i", 0.1191, 0, 0.7575], ["F", "4i", 0.4088, 0, 0.1992], ["F", "8j", 0.1254, 0.1705, 0.2437]]}}, "notes_on_the_results": {"notes": ["Another state ties with parallel spins, which are shown by convention.", "Through its 8 F, Hg shares edges with 4 Hg and 1 Mn, and corners with 2 Hg and 3 Mn. Through its 6 F, Mn shares edges with 2 Hg, and corners with 6 Hg.", "The magnetic order is undecided, since the lowest states are too close to rank with confidence.", "Occupations of the d shells' natural orbitals, out of 1 for each spin, with U = 1.7 eV on Mn: Mn, majority 0.99 × 3, 0.41, 0.40 and minority 0.29, 0.28, 0.14, 0.13, 0.12.", "The band gap is indirect, from a point near k = (0.69, 0, 0.36) to the zone-boundary point k = (0.5, 0.5, −0.5). Both edges of the gap belong to the majority spin. The least direct gap within one spin lies at a point near k = (0.41, 0.43, −0.36). Here k is in the reciprocal axes of the conventional cell."]}, "run_times": {"relaxation_and_ground_state": ["The learned potential PET-OMat, first guess at the structure, which DFT may not use (11 atoms): 8 s on 4 vCPUs (AMD EPYC).", "Our DFT code, r²SCAN+U single point, 11 runs: from 11 s (11 atoms, 75 k-points, light settings) to 28 s (22 atoms, 40 k-points, spin-polarised, light settings) on 4 vCPUs (Intel Xeon), summing to 3.3 min.", "Our DFT code, r²SCAN+U single point, 3 runs (spin-polarised, light settings): from 6 s (22 atoms, 48 k-points) to 20 s (44 atoms, 20 k-points) on 16 vCPUs, summing to 35 s.", "Our DFT code, r²SCAN+U relaxation, 3 runs (spin-polarised): from 8 s (11 atoms, 60 k-points, 8 steps) to 36 s (22 atoms, 128 k-points, 2 steps) on 16 vCPUs, summing to 53 s.", "Our DFT code, r²SCAN+U single point with band energies, 3 runs (11 atoms, 256 k-points, spin-polarised): from 8 s (bands at 30 k-points) to 32 s (bands at 116 k-points) on 16 vCPUs, summing to 57 s.", "Our DFT code, r²SCAN+U single point with band energies (11 atoms, 45 k-points, bands at 17 k-points, spin-polarised): 26 s on 4 vCPUs (Intel Xeon).", "Our DFT code, r²SCAN+U+SOC single point with band energies, 2 runs (11 atoms, 45 k-points): 7 s (bands at 17 k-points) and 22 s (with a search for the band edges over many further k-points) on 16 vCPUs.", "Together these used 62 vCPU-minutes."]}}